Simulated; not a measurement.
{"formula": "Ca3IrN3", "space_group": "Cmcm", "property": "lattice thermal conductivity", "of": {"temperature_K": 600}, "method": {"name": "the phonons' Boltzmann equation with three-phonon, four-phonon and isotope scattering but none by electrons, and wave-like tunnelling between branches, on forces from r²SCAN", "program": "The DFT code, phono3py 4.13 and FourPhonon 1.3, with our own scripts for the force constants", "known_error": "In our test on six metals, against the lattice's part in published calculations that have the electrons' scattering, three came within 15% and three were about 2 to 4 times too high, and four carbides and nitrides that we checked for their high values were 4 to 9 times too high."}, "notes": ["The crystal is taken as perfectly ordered, and any mixing of its elements on one kind of site, as in a solid solution, would usually lower the conductivity, and greatly if their masses differ widely.", "The conductivity is a mean over directions, for the perfect lattice as it is at 0 K, whether or not that survives to this temperature.", "The force constants were fitted to the forces in 100 randomly displaced supercells, without the long-range forces of Born charges, which need a gap.", "In r²SCAN the crystal has no gap, or one of under 0.1 eV. Heat that electrons carry, which is most of a good metal's, is left out, and so is their scattering of phonons. In our test, InAs, InSb and black phosphorus, whose calculated gaps are under 0.1 eV, came within 13% of their measured conductivities. Cu, TiC and θ-TaN came within 15% of the lattice's part in published calculations that have that scattering, but W was 4 times as high. Al was about 2 to 3.5 times as high as published even without it. TiN, HfN, TaC and NbC, which were checked for their high values, were 4 to 9 times as high as published lattice parts.", "The strongest bonds set the cubic forces' share, which says little of a loosely held atom.", "The carriers' medians are weighted by the heat that each mode carries, and that of the free path needn't be the product of the other two. These medians follow whichever modes still carry the heat, so more scattering can raise them.", "Branches are counted from the lowest at each wavevector.", "The phonons' mesh has 550 wavevectors, and a listed mode's share of the heat is that of all its equivalent wavevectors together. The modes nearest Γ also stand for the longer waves that the mesh misses, so their shares, and those of the lowest frequencies, depend on the mesh.", "Tunnelling between branches is in the conductivity, and is left out of the shares of the heat and of the medians.", "An element's sites are numbered in the order in which the structure lists them.", "The heat capacity and the diffusivity too are the vibrations' alone.", "The supercells' electrons are smeared by 0.2 eV, which weakens any anomaly that comes from the Fermi surface.", "Wavevectors q are in the reciprocal axes of the conventional cell. After ≡ comes the shortest equivalent one.", "The values leave out spin–orbit coupling."], "structure": {"cell": {"a": 8.499, "b": 10.345, "c": 4.948}, "sites": [["Ca", "4c", 0, 0.1067, 0.25], ["Ca", "8g", 0.2136, 0.3841, 0.25], ["Ir", "4c", 0, 0.6953, 0.25], ["N", "4c", 0, 0.8798, 0.25], ["N", "8g", 0.2061, 0.6213, 0.25]], "relaxed_in": "r²SCAN", "starting_structure": "a calculated one from the Open Quantum Materials Database"}, "values": {"conductivity_W_per_m_K": 2.9, "conductivity_by_axis_W_per_m_K": {"a": 2.6, "b": 2.6, "c": 3.5}, "isotopically_pure_conductivity_W_per_m_K": 2.9, "conductivity_in_100_nm_grains_W_per_m_K": 2.2, "conductivity_by_axis_within_one_100_nm_grain_W_per_m_K": {"a": 2.0, "b": 1.9, "c": 2.6}, "frequency_below_which_heat_is_carried_in_100_nm_grains_cm-1": {"50%": 73, "90%": 233}, "percent_of_heat_by_the_lowest_three_branches_in_100_nm_grains": 65, "lattice_thermal_diffusivity_mm2_per_s": 1.1, "isochoric_heat_capacity_MJ_per_m3_K": 2.53, "heat_carriers": {"median_free_path_nm": 17, "median_speed_km_per_s": 2.8, "median_lifetime_ps": 5.1, "percent_of_heat_capacity_that_carries_half_the_heat": 0.77}, "frequency_below_which_heat_is_carried_cm-1": {"50%": 60, "90%": 198}, "percent_of_heat_by_frequency_cm-1": {"0 to 50": 41, "50 to 100": 36, "100 to 150": 9, "150 to 200": 4, "200 to 250": 4, "250 to 300": 3, "over 300": 4}, "percent_of_heat_by_branch": {"1": 33, "2": 25, "3": 16, "4": 3, "5": 3, "6": 1, "7 to 42": 18}, "modes_that_carry_the_most_heat": [{"branch": 2, "at": "q = (0, 0, 1/11)", "equivalent_wavevectors": 2, "frequency_cm-1": 20, "speed_km_per_s": 3.2, "lifetime_ps": 100, "percent_of_heat": 4.2}, {"branch": 2, "at": "q = (0, 1/5, 0)", "equivalent_wavevectors": 2, "frequency_cm-1": 20, "speed_km_per_s": 3.1, "lifetime_ps": 81, "percent_of_heat": 3.5}, {"branch": 1, "at": "q = (0, 0, 1/11)", "equivalent_wavevectors": 2, "frequency_cm-1": 19, "speed_km_per_s": 3.0, "lifetime_ps": 84, "percent_of_heat": 3.3}, {"branch": 1, "at": "q = (1/5, 1/5, 0)", "equivalent_wavevectors": 4, "frequency_cm-1": 31, "speed_km_per_s": 3.0, "lifetime_ps": 36, "percent_of_heat": 2.9}, {"branch": 1, "at": "q = (1/5, 0, 0)", "equivalent_wavevectors": 2, "frequency_cm-1": 23, "speed_km_per_s": 3.0, "lifetime_ps": 53, "percent_of_heat": 2.7}, {"branch": 3, "at": "q = (0, 1/5, 1/11)", "equivalent_wavevectors": 4, "frequency_cm-1": 48, "speed_km_per_s": 5.0, "lifetime_ps": 12, "percent_of_heat": 2.4}, {"branch": 1, "at": "q = (1/5, 0, 1/11)", "equivalent_wavevectors": 4, "frequency_cm-1": 31, "speed_km_per_s": 3.2, "lifetime_ps": 24, "percent_of_heat": 2.2}, {"branch": 1, "at": "q = (0, 1/5, 0)", "equivalent_wavevectors": 2, "frequency_cm-1": 19, "speed_km_per_s": 2.8, "lifetime_ps": 52, "percent_of_heat": 1.9}], "heat_capacity_weighted_anharmonic_linewidth_percent_of_frequency": 3.8, "cubic_forces_at_classical_thermal_displacements_percent_of_harmonic": 25, "four_phonon_percent_of_heat_carrying_phonons_scattering": 10, "tunnelling_percent_of_conductivity": 10}, "ground_state": {"method": "r²SCAN", "program": "dft", "energy_above_hull_meV_per_atom": 0, "magnetic_order": "none"}, "notes_on_the_results": {"notes": ["The conductivity would be 11% higher without four-phonon scattering, and unchanged in the relaxation-time approximation.", "Our own correction for the longest sound waves, which phono3py's mesh samples poorly, gives 13% of the conductivity.", "The grains' walls are taken to scatter every phonon. The conductivity in grains includes 0.30 W/(m K) of tunnelling, which was calculated again with the walls' scattering added to the modes' widths. The values by axis within one grain include tunnelling.", "Tunnelling isn't calculated again for the mean values without four-phonon scattering and with one isotope of each element, but is held at 0.29 W/(m K).", "By the fitted force constants, the lowest optical mode at Γ is 75 cm⁻¹, with 62% of its kinetic energy on Ca (57% on Ca2), 22% on Ir and 16% on N (14% on N2); and the lowest mode of the waves that double the cell, at the zone-boundary point q = (1, 0, 0) ≡ (0, 1, 0), is 64 cm⁻¹, moving the atoms mostly along a, with 63% of its kinetic energy on Ir, 23% on Ca (20% on Ca2) and 15% on N (12% on N2). A mode can be low because its atoms are heavy, so these shares needn't show which atom is held most loosely.", "A separate calculation of its harmonic spectrum, by frozen waves, found no imaginary mode at its own wavevectors."]}, "run_times": {"this_property": ["Drawing of randomly displaced supercells: 2 s on 4 vCPUs (AMD EPYC).", "r²SCAN single point, 104 runs: from 13 s (56 atoms, 18 k-points) to 65 s (70 atoms, 36 k-points) on 16 vCPUs, summing to 52 min.", "phono3py and FourPhonon, phonon Boltzmann transport with three-phonon scattering and randomly sampled four-phonon processes, after a fit of force constants to given forces (14 atoms, 550 three-phonon q-points): 5.3 min on 16 vCPUs (AMD EPYC).", "Together these used 15 vCPU-hours."]}}